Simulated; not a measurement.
{"formula": "LaPtGa2Si", "space_group": "I4mm", "property": "optical response and colour of a metal", "method": {"name": "r²SCAN", "program": "dft", "known_error": "In our tests on 21 metals, its reflectance near 633 nm missed the measured one by 4 percentage points in the median, but by 19 to 28 in copper, TiN and AuAl₂, and in an earlier test by 38 in VN."}, "notes": ["The spectrum is that of independent particles, without local fields or spin–orbit coupling. The free electrons' damping isn't calculated, but taken as 0.1 eV. The transitions between bands are smeared by 0.1 eV, and their lifetimes, which would smooth peaks and dips, are left out.", "A reflectance is a flat surface's at normal incidence, and the colour is that of its mirror reflection in daylight. They and ε are means over polarisations. The film is free-standing and has that mean ε, and the sunlight is AM1.5G. The sphere is far smaller than the wavelength, and a value for a range is a mean over photon energy.", "r²SCAN misplaces the f levels of La, so the transitions from or to them are unreliable.", "The lowest plasmon is taken as the first energy at which ε₁ rises through zero with an ε₂ under 2, or under 5 if that zero is sharp. The strongest peak of energy loss can lie far higher. Over 8 eV ε₁ often grazes zero, so the plasmon can be many eV wide, and another zero could have counted. Its energy hasn't been tested against measurement."], "structure": {"cell": {"a": 4.332, "c": 10.399}, "sites": [["La", "2a", 0, 0, 0], ["Pt", "2a", 0, 0, 0.3558], ["Ga", "4b", 0, 0.5, 0.2358], ["Si", "2a", 0, 0, 0.581]], "relaxed_in": "r²SCAN", "starting_structure": "a guess, made by putting other elements into another crystal's structure, and relaxing or resizing it with learned potentials"}, "values": {"unscreened_plasma_energy_of_free_electrons_eV": 4.24, "least_unscreened_plasma_energy_over_polarisations_eV": 4.13, "polarisation_of_plasmon_and_onset": "none, as they are those of the mean ε", "lowest_plasmon_eV": 14.41, "interband_onset_eV": null, "reflectance_percent": {"450 nm": 52, "550 nm": 56, "633 nm": 56, "650 nm": 55}, "permittivity_at_633_nm": {"ε1": 1.1, "ε2": 23}, "interband_ε2": {"0.5 eV": 26, "0.75 eV": 47, "1 eV": 39, "1.25 eV": 28, "1.5 eV": 27, "2 eV": 23, "3 eV": 14, "5 eV": 8.1}, "colour_CIELAB": {"L*": 79, "a*": 0, "b*": 4, "C*": 4}, "sunlight_absorbed_by_an_opaque_piece_percent": 42, "daylight_through_a_10_nm_film_percent": 22, "width_of_hyperbolic_range_eV": 0.0, "absorption_of_a_small_sphere_in_water_um2_per_um3": {"400 to 700 nm": 15, "700 to 1350 nm": 5.1}, "mean_interband_ε2_from_800_to_2500_nm": 35}, "ground_state": {"method": "r²SCAN", "program": "dft", "energy_above_hull_meV_per_atom": 0, "magnetic_order": "none"}, "notes_on_the_results": {"notes": ["The free electrons' plasma energy is 4.24 eV (4.1 across c and 4.5 along c). The mean ε₁ first rises through zero at 0.60 eV, but with an ε₂ of 35 that is too damped to count as a plasmon. The lowest zero that is sharp, or has little loss, is the plasmon at 14.41 eV.", "Up to 8 eV, the mean ε₂ of the transitions between bands has a local peak of 57 at 0.8 eV. It is already over 1 at 0.3 eV, the lowest energy that is looked at, so no onset is given. A clear window, in which it stays under 1 just above the plasmon, is looked for only where the plasmon lies under 5 eV.", "At 633 nm, by axis, ε is −2.6 + 24i across c and 8.6 + 21i along c. Depending on the polarisation, it reflects 59% across c and 50% along c, a contrast of 9 points.", "The absorption of a small sphere of it in water has no strong, clear peak between 0.5 and 5 eV, but rises to 63 μm² per μm³ by 5 eV. The sphere's plasmon needs ε₁ near −3.5 and a small ε₂.", "From 1.23 eV to 2.82 eV, ε₁ is negative for one polarisation and positive for another, and that is the widest of several such stretches. But to count as hyperbolic it has to be larger in size than ε₂ in both, and no such range is 0.05 eV wide. Within that stretch it comes nearest at 2.13 eV, where ε is −4.8 + 21i across c and 5.2 + 23i along c."]}, "run_times": {"this_property": ["r²SCAN single point with independent-particle optics (5 atoms, 600 k-points, 46 empty bands): 7.3 min on 4 vCPUs (AMD EPYC)."]}}